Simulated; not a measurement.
{"material": "amorphous Ga₄₄In₂₈Zn₁₇Sn₁₁ oxide", "family": "amorphous oxide semiconductors", "design": {"base": "Ga", "second": "In", "second_percent": 28, "third": "Zn", "third_percent": 17, "fourth": "Sn", "fourth_percent": 11}, "nominal_atomic_percent": {"Ga": 17.81, "In": 11.34, "O": 59.51, "Sn": 4.45, "Zn": 6.88}, "method": "One cell of this glass, which learned potentials quenched from the melt and DFT then relaxed. One cell's values scatter about the glass's. Springs kept the hot anions from pairing. So fast a quench leaves more disorder than a real glass has, and the composition may really crystallise or unmix. VASP then calculated the cells in r²SCAN+rVV10 at one k-point, without spin. A cell counts as relaxed if no force is over 0.15 eV/Å. A learned potential proposes how the ions follow a strain or a field, and directions in which it slides are pinned. That can leave one cell's modulus a fifth too high. The moduli are Voigt's averages, an upper bound. Neighbours are counted within 1.32 times the cation's usual distance to its three nearest anions, and their means are over the cations. The mean bond length averages each kind of bond's median. The formation energy is from the elements' crystals and molecules, whose runs had their own cutoff and k-meshes, with no correction. The electrons' responses are plain r²SCAN's. ε∞ is from our DFT code, by perturbation theory on a 3×3×3 mesh, with the cells as VASP had relaxed them. The ions' part of κ is VASP's, with Born charges from a finite field at one k-point. The spectrum is VASP's, of independent electrons on a 3×3×3 mesh, with the empty bands raised by HSE06's shift. Tauc's line is fitted where α is 30,000 to 200,000 per cm, and no gap is given where it ends well below the cells' lowest transitions. The index is at 633 nm, from our DFT code's ε∞, with that spectrum's dispersion.", "check_against_measurements": {"summary": "Against measurements on dense films and bulk glasses of oxides and oxynitrides, this method's mean error, and its root-mean-square error in a change, were: density 1% low and 5% (45 cases); Young's modulus 18% low and 21% (29 cases); index 1% high and 3% (34 cases); dielectric constant κ 3% low and 37% (76 cases); Tauc gap 13% low and 23% (31 cases, and 1 with no value). Over amorphous materials of all sorts, they were 1% high and 2% for 50 bond lengths, and 1% high and 13% for 53 coordination numbers. No formation energy or thermal conductivity was compared. Those cases had ε∞ from VASP's finite field at one k-point, so the index and κ with our DFT code's ε∞ haven't been compared with measurements.", "properties": {"density": {"bar": "met", "least_change_taken_as_resolved": "12%"}, "Young's modulus": {"bar": "missed, with an error in a change of 21% (23% among films), against a bar of 11% and 64% for predicting no change", "least_change_taken_as_resolved": "26%"}, "refractive index": {"bar": "missed, with an error in a change of 4.1% among films, against a bar of 3.5% and 19% for predicting no change", "least_change_taken_as_resolved": "7%"}, "dielectric constant κ": {"bar": "missed, with an error in a change of 37% (45% among films), against a bar of 15% and 90% for predicting no change", "least_change_taken_as_resolved": "57%"}, "mean bond length": {"bar": "missed, with an error in a change of 2.7% among films, against a bar of 2% and 22% for predicting no change", "least_change_taken_as_resolved": "4%"}, "mean coordination number": {"bar": "missed, with an error in a change of 13% (15% among films), against a bar of 10% and 69% for predicting no change", "least_change_taken_as_resolved": "17%"}}}, "atoms_in_the_cell": {"Ga": 18, "In": 12, "O": 60, "Sn": 4, "Zn": 7}, "density_g_per_cm3": 6.135, "youngs_modulus_gpa": 118.896, "mean_coordination": 5.073, "mean_bond_length_angstrom": 2.029, "formation_energy_ev_per_atom": -1.854, "static_dielectric_constant": 14.855, "refractive_index": 2.086, "bulk_modulus_gpa": 117.727, "shear_modulus_gpa": 44.641, "electronic_dielectric_constant": 4.15, "hse06_gap_between_levels_at_gamma_ev": 2.31, "failures": [], "structure_from_the_learned_potential": {"cubic_cell_side_angstrom": 10.711, "positions_angstrom": {"Ga": [[6.777, 10.698, 3.188], [10.646, 4.749, 10.043], [2.178, 8.874, 4.844], [5.386, 1.589, 1.337], [3.963, 0.064, 5.853], [0.405, 7.031, 3.248], [9.604, 2.952, 7.869], [3.825, 6.654, 7.441], [5.129, 4.447, 10.024], [7.247, 10.222, 6.326], [2.679, 2.819, 10.672], [3.018, 0.863, 8.632], [0.918, 8.114, 7.925], [8.814, 2.108, 5.422], [10.505, 10.426, 6.112], [2.628, 0.974, 2.834], [5.655, 9.348, 8.529], [5.093, 2.63, 4.512]], "In": [[0.28, 3.583, 2.532], [5.77, 5.09, 2.362], [2.441, 6.218, 1.018], [5.202, 8.198, 1.458], [8.461, 7.856, 2.636], [6.503, 4.816, 7.101], [5.742, 7.786, 5.108], [1.409, 2.228, 5.436], [6.098, 1.735, 8.064], [8.616, 7.466, 6.982], [10.061, 10.7, 2.916], [3.055, 5.466, 4.241]], "O": [[9.512, 6.041, 3.103], [8.423, 3.74, 6.534], [4.059, 6.413, 2.453], [8.877, 7.684, 0.579], [6.475, 7.31, 2.965], [0.883, 7.746, 1.612], [1.02, 0.376, 1.583], [6.566, 3.549, 8.972], [1.42, 5.296, 2.761], [0.809, 3.368, 0.422], [2.01, 6.7, 7.467], [1.807, 2.512, 3.41], [9.973, 7.607, 8.521], [3.871, 8.974, 5.568], [9.647, 2.078, 1.76], [9.258, 2.222, 9.497], [3.395, 4.506, 0.039], [7.425, 4.211, 3.481], [2.229, 4.101, 6.009], [0.963, 6.188, 10.257], [8.844, 4.836, 10.607], [8.452, 1.012, 3.964], [1.763, 7.151, 4.497], [9.699, 10.307, 10.58], [2.585, 9.862, 3.306], [5.972, 5.949, 0.288], [3.525, 1.684, 1.273], [5.821, 3.459, 0.89], [6.586, 9.661, 4.65], [6.538, 8.553, 10.381], [7.118, 1.347, 0.592], [10.015, 6.162, 5.929], [6.668, 8.545, 7.036], [7.598, 1.301, 6.556], [1.302, 9.124, 9.402], [4.467, 6.251, 5.736], [3.852, 1.244, 4.452], [10.323, 1.669, 6.656], [8.993, 9.528, 6.374], [3.956, 2.497, 8.917], [6.12, 1.794, 3.147], [5.356, 3.102, 6.306], [3.331, 8.214, 0.663], [4.416, 7.971, 8.494], [5.465, 10.299, 1.871], [8.122, 9.921, 2.083], [7.008, 10.662, 8.9], [4.611, 5.122, 8.215], [1.657, 1.505, 9.691], [9.976, 3.399, 4.451], [7.294, 6.217, 5.592], [4.464, 4.066, 3.655], [10.083, 8.683, 3.647], [2.615, 0.977, 6.831], [4.221, 10.451, 9.386], [7.493, 6.218, 8.321], [1.138, 9.221, 6.419], [0.14, 4.2, 8.28], [0.522, 0.448, 4.615], [5.36, 0.096, 6.992]], "Sn": [[10.642, 1.343, 0.036], [7.712, 6.547, 10.214], [7.73, 10.205, 0.03], [8.801, 5.083, 4.747]], "Zn": [[10.681, 7.993, 10.489], [7.962, 2.546, 2.629], [0.8, 5.338, 6.827], [7.763, 3.127, 10.533], [3.13, 8.844, 9.602], [1.953, 9.309, 1.545], [3.625, 3.624, 7.305]]}}, "structure_relaxed_by_dft": {"cubic_cell_side_angstrom": 10.699, "positions_angstrom": {"Ga": [[6.792, 10.678, 3.184], [10.655, 4.757, 10.02], [2.151, 8.875, 4.845], [5.384, 1.577, 1.333], [3.956, 0.061, 5.837], [0.406, 7.008, 3.263], [9.579, 2.959, 7.853], [3.813, 6.644, 7.43], [5.13, 4.452, 10.015], [7.234, 10.211, 6.345], [2.682, 2.826, 10.643], [3.013, 0.854, 8.625], [0.9, 8.084, 7.954], [8.813, 2.11, 5.404], [10.509, 10.428, 6.161], [2.626, 0.98, 2.824], [5.657, 9.326, 8.536], [5.092, 2.633, 4.512]], "In": [[0.263, 3.599, 2.509], [5.767, 5.09, 2.356], [2.44, 6.225, 1.02], [5.202, 8.187, 1.439], [8.449, 7.838, 2.641], [6.48, 4.815, 7.079], [5.727, 7.772, 5.09], [1.419, 2.222, 5.417], [6.102, 1.739, 8.057], [8.603, 7.463, 6.966], [10.067, 10.662, 2.932], [3.05, 5.458, 4.231]], "O": [[9.498, 6.01, 3.088], [8.404, 3.755, 6.516], [4.058, 6.419, 2.46], [8.855, 7.674, 0.591], [6.466, 7.295, 2.953], [0.878, 7.756, 1.631], [1.005, 0.368, 1.576], [6.57, 3.549, 8.961], [1.423, 5.294, 2.754], [0.818, 3.375, 0.409], [1.996, 6.671, 7.499], [1.773, 2.512, 3.388], [9.923, 7.591, 8.543], [3.869, 8.954, 5.55], [9.622, 2.095, 1.732], [9.245, 2.205, 9.478], [3.399, 4.525, 0.058], [7.408, 4.196, 3.483], [2.226, 4.1, 5.989], [0.968, 6.212, 10.247], [8.848, 4.829, 10.588], [8.464, 0.999, 3.952], [1.762, 7.133, 4.522], [9.695, 10.276, 10.526], [2.588, 9.849, 3.293], [5.988, 5.951, 0.284], [3.52, 1.683, 1.265], [5.828, 3.456, 0.895], [6.598, 9.64, 4.65], [6.532, 8.546, 10.348], [7.113, 1.339, 0.577], [10.004, 6.171, 5.904], [6.65, 8.517, 7.029], [7.583, 1.318, 6.538], [1.285, 9.147, 9.408], [4.464, 6.229, 5.73], [3.823, 1.263, 4.447], [10.32, 1.673, 6.646], [8.988, 9.526, 6.415], [3.934, 2.507, 8.932], [6.113, 1.779, 3.149], [5.341, 3.1, 6.314], [3.331, 8.205, 0.652], [4.403, 7.957, 8.494], [5.469, 10.277, 1.861], [8.136, 9.905, 2.067], [7.026, 10.649, 8.867], [4.606, 5.116, 8.211], [1.644, 1.49, 9.678], [9.97, 3.403, 4.442], [7.282, 6.221, 5.568], [4.461, 4.067, 3.646], [10.059, 8.652, 3.681], [2.606, 0.976, 6.822], [4.236, 10.445, 9.397], [7.491, 6.198, 8.29], [1.142, 9.195, 6.451], [0.147, 4.199, 8.255], [0.555, 0.408, 4.628], [5.35, 0.102, 6.989]], "Sn": [[10.625, 1.335, 0.031], [7.729, 6.535, 10.178], [7.729, 10.192, 0.016], [8.782, 5.076, 4.742]], "Zn": [[10.658, 8.026, 10.511], [7.949, 2.538, 2.62], [0.799, 5.334, 6.793], [7.762, 3.122, 10.527], [3.115, 8.845, 9.584], [1.963, 9.309, 1.523], [3.597, 3.626, 7.309]]}}, "run_times": ["r²SCAN response to a field in our DFT code, 4 runs (99 to 101 atoms): 26 to 33 s each on one H100."]}